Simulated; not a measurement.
{"formula": "Rb2Se2", "space_group": "P-62m", "property": "lattice thermal conductivity", "of": {"temperature_K": 600}, "method": {"name": "the phonons' Boltzmann equation with three-phonon, four-phonon and isotope scattering, and wave-like tunnelling between branches, on forces from r²SCAN+rVV10", "program": "The DFT code, phono3py 4.13 and FourPhonon 1.3, with our own scripts for the force constants", "known_error": "In our tests near 300 K, some in PBEsol, crystals that were too anharmonic for this method or had imaginary modes came out at 0.3 to 4 times the measured value."}, "notes": ["An element's sites are numbered in the order in which the structure lists them.", "Wavevectors q are in the reciprocal axes of the conventional cell.", "The remaining notes are on the crystal's structure and ground state.", "A real form can lie above another if it is made at high pressure or temperature. DFT can also misrank two forms, as r²SCAN puts rutile above anatase, and hcp Co above bcc.", "The gap in r²SCAN+rVV10 is typically 20 to 30% too narrow, by our tests."], "caution": "Some of these results are doubtful; see the notes after them.", "structure": {"cell": {"a": 9.272, "c": 6.145}, "sites": [["Rb", "3f", 0.3134, 0, 0], ["Rb", "3g", 0.6479, 0, 0.5], ["Se", "2e", 0, 0, 0.3045], ["Se", "4h", "1/3", "2/3", 0.1969]], "relaxed_in": "r²SCAN+rVV10", "starting_structure": "a calculated one from the Materials Project"}, "values": {"conductivity_W_per_m_K": null}, "ground_state": {"method": "r²SCAN+rVV10", "program": "dft", "energy_above_hull_meV_per_atom": 14, "magnetic_order": "none"}, "notes_on_the_results": {"notes": ["The conductivity isn't settled, since in displacements as large as thermal motion's at 600 K the cubic forces are 43.9% of the harmonic ones, and we trust force constants of the lattice at rest only up to 30%. The fitted force constants give no imaginary phonon.", "Its phonons' widths are on average 13.4% of their frequencies, where we trust this perturbation theory only up to 8%. Without four-phonon scattering, whose calculated rates are unsure once they are so high, the mean width would be 7.3%. The solution itself came to 0.44 W/(m K), as a mean over directions. That and the figures below may be far off, and count as no values. In our tests, crystals that were too anharmonic mostly came out at 0.4 to 0.9 times their measured conductivities, but CuI at 4 times. The force constants were fitted to the forces in 90 randomly displaced supercells, with Born charges found by perturbation theory with r²SCAN.", "By direction, the solution came to 0.46 W/(m K) in the plane of a and b, and 0.39 along c.", "The heat capacity is 1.08 MJ/(m³ K). In displacements as large as classical thermal motion's, the cubic forces are 44% of the harmonic ones. The strongest bonds set that figure, which says little of a loosely held atom. Over all the modes, most of which carry little heat, the phonons' widths are on average 13.4% of their frequencies, and would be 7.3% without four-phonon scattering. Four-phonon collisions make 24% of the scattering of those that carry the heat.", "Half of the heat is carried by phonons below 28 cm⁻¹, and nine tenths below 67, in a spectrum that reaches 271 and whose widest gap runs from 136 to 254. Half is carried by free paths of over 5.8 nm, in modes that hold 1.4% of the heat capacity. Half is carried by phonons that are faster than 1.4 km/s, and half by those that live longer than 3.3 ps. These medians follow whichever modes still carry the heat, so more scattering can raise them.", "By frequency, in steps of 10 cm⁻¹ from zero, the shares of the heat are 10, 24, 20, 17, 11, 4, 4, 2 and 2%, with 4% above 90. By branch, counted from the lowest at each wavevector, the first 6 carry 27, 15, 25, 3, 2 and 5%, and the other 30 together 22%.", "These are the 8 modes with the largest shares of the heat on this mesh of 637 wavevectors, each with its number of equivalent wavevectors, its frequency, speed and lifetime, and their joint share: branch 3 at q = (1/7, 0, 0), ×6, 17 cm⁻¹, 2.8 km/s, 13 ps, 6.3%; branch 1 at q = (1/7, 0, 0), ×6, 8 cm⁻¹, 1.4 km/s, 44 ps, 5.0%; branch 1 at q = (1/7, 0, 1/13), ×12, 10 cm⁻¹, 1.5 km/s, 18 ps, 3.8%; branch 3 at q = (1/7, 0, 1/13), ×12, 21 cm⁻¹, 2.8 km/s, 4.8 ps, 3.6%; branch 2 at q = (1/7, 0, 1/13), ×12, 11 cm⁻¹, 1.5 km/s, 13 ps, 2.7%; branch 3 at q = (0, 0, 1/13), ×2, 10 cm⁻¹, 2.4 km/s, 35 ps, 2.7%; branch 3 at q = (1/7, 1/7, 1/13), ×12, 31 cm⁻¹, 2.7 km/s, 3.4 ps, 2.0%; branch 3 at q = (1/7, 1/7, 0), ×6, 29 cm⁻¹, 2.8 km/s, 5.8 ps, 1.9%. The modes nearest Γ also stand for the longer waves that the mesh misses, so their shares, and those of the lowest frequencies, depend on the mesh. The four-phonon rates are sampled at random, so the lifetime and share of a mode that is scattered mostly that way can be far off.", "It would be 24% higher without four-phonon scattering, the same with one isotope of each element, and the same by relaxation times. Tunnelling between modes gives 37% of it, or 0.16 W/(m K), which is left out of the shares of the heat above. Our own correction for the longest sound waves, which phono3py's mesh samples poorly, gives 8% of the conductivity. In grains of 100 nm, whose walls scatter every phonon, it is 0.41 W/(m K), or 93% as much. That includes 0.16 W/(m K) of tunnelling, which was calculated again with the walls' scattering added to the modes' widths. Of the heat in those grains, tunnelling aside, half is carried below 30 cm⁻¹ and nine tenths below 70, and the lowest three branches carry 63%. With tunnelling, the conductivity within such a grain is 0.43 W/(m K) along a, 0.43 along b and 0.37 along c. Tunnelling isn't calculated again for the mean values without four-phonon scattering and with one isotope of each element, but is held at 0.16 W/(m K).", "By the fitted force constants, the lowest optical mode at Γ is 40 cm⁻¹, with 55% of its kinetic energy on Rb (51% on Rb1) and 45% on Se (27% on Se1 and 18% on Se2); and the lowest mode of the waves that double the cell, at L, is 30 cm⁻¹, with 54% of its kinetic energy on Rb (28% on Rb1 and 26% on Rb2) and 46% on Se (24% on Se2 and 22% on Se1). Under 40 cm⁻¹ the fit can be off by tens of cm⁻¹, and can hide a weak instability. A mode can be low because its atoms are heavy, so these shares needn't show which atom is held most loosely.", "At 600 K its phonons are strongly damped. Heat then also shifts their frequencies, which is left out, and can change the value by a third or more.", "A separate calculation of its harmonic spectrum, by frozen waves, found no imaginary mode at its own wavevectors.", "The remaining notes are on the crystal's structure and ground state.", "The crystal lies 14 meV per atom above another structure of this formula, one built by analogy with a form of RbTe, in space group Pbam."]}, "run_times": {"this_property": ["Drawing of randomly displaced supercells: 1 s on 4 vCPUs (AMD EPYC).", "r²SCAN+rVV10 single point, 94 runs: from 9 s (36 atoms, 2×2×2 k-mesh) to 37 s (60 atoms, 9 k-points) on 16 vCPUs, summing to 28 min.", "r²SCAN DFPT permittivity and Born charges with their ground state (12 atoms, 80 k-points, further k-points of its own for the field's response): 41 s on 16 vCPUs (AMD EPYC).", "phono3py and FourPhonon, phonon Boltzmann transport with three-phonon scattering and randomly sampled four-phonon processes, after a fit of force constants to given forces (12 atoms, 637 three-phonon q-points): 1.7 min on 16 vCPUs (AMD EPYC).", "Together these used 8.2 vCPU-hours."]}}